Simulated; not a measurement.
{"material": "amorphous Si₇₁Ba₂₉ oxynitride with 45% N", "family": "silicate glasses and oxynitrides", "design": {"base": "Si", "second": "Ba", "second_percent": 29, "third": null, "third_percent": 0, "fourth": null, "fourth_percent": 0, "nitrogen": 45}, "nominal_atomic_percent": {"Ba": 12.1, "N": 26.22, "O": 32.04, "Si": 29.63}, "method": "One cell of this glass, which learned potentials quenched from the melt and DFT then relaxed. One cell's values scatter about the glass's. Springs kept the hot anions from pairing. So fast a quench leaves more disorder than a real glass has, and the composition may really crystallise or unmix. VASP then calculated the cells in r²SCAN+rVV10 at one k-point, without spin. A cell counts as relaxed if no force is over 0.15 eV/Å. A learned potential proposes how the ions follow a strain or a field, and directions in which it slides are pinned. That can leave one cell's modulus a fifth too high. The moduli are Voigt's averages, an upper bound. Neighbours are counted within 1.32 times the cation's usual distance to its three nearest anions, and their means are over the cations. The mean bond length averages each kind of bond's median. The formation energy is from the elements' crystals and molecules, whose runs had their own cutoff and k-meshes, with no correction. The electrons' responses are plain r²SCAN's. The spectrum is of independent electrons on a finer mesh, with the empty bands raised by HSE06's shift. Tauc's line is fitted where α is 30,000 to 200,000 per cm, and no gap is given where it ends well below the cells' lowest transitions. The index is at 633 nm, from ε∞ in a finite field, with that spectrum's dispersion.", "check_against_measurements": {"summary": "Against measurements on dense films and bulk glasses of oxides and oxynitrides, this method's mean error, and its root-mean-square error in a change, were: density 1% low and 5% (45 cases); Young's modulus 18% low and 21% (29 cases); index 1% high and 3% (34 cases); dielectric constant κ 3% low and 37% (76 cases); Tauc gap 13% low and 23% (31 cases, and 1 with no value). Over amorphous materials of all sorts, they were 1% high and 2% for 50 bond lengths, and 1% high and 13% for 53 coordination numbers. No formation energy or thermal conductivity was compared.", "properties": {"density": {"bar": "met", "least_change_taken_as_resolved": "12%"}, "Young's modulus": {"bar": "missed, with an error in a change of 21% (23% among films), against a bar of 11% and 64% for predicting no change", "least_change_taken_as_resolved": "26%"}, "refractive index": {"bar": "missed, with an error in a change of 4.1% among films, against a bar of 3.5% and 19% for predicting no change", "least_change_taken_as_resolved": "7%"}, "dielectric constant κ": {"bar": "missed, with an error in a change of 37% (45% among films), against a bar of 15% and 90% for predicting no change", "least_change_taken_as_resolved": "45%"}, "Tauc gap": {"bar": "missed, with an error in a change of 23%, against a bar of 9% and 39% for predicting no change", "least_change_taken_as_resolved": "26%"}, "mean bond length": {"bar": "missed, with an error in a change of 2.7% among films, against a bar of 2% and 22% for predicting no change", "least_change_taken_as_resolved": "4%"}, "mean coordination number": {"bar": "missed, with an error in a change of 13% (15% among films), against a bar of 10% and 69% for predicting no change", "least_change_taken_as_resolved": "17%"}}}, "atoms_in_the_cell": {"Ba": 12, "N": 26, "O": 31, "Si": 29}, "density_g_per_cm3": 3.83, "youngs_modulus_gpa": 94.243, "mean_coordination": 4.951, "mean_bond_length_angstrom": 2.203, "formation_energy_ev_per_atom": -2.214, "static_dielectric_constant": 9.192, "refractive_index": 1.817, "tauc_gap_ev": 4.704, "bulk_modulus_gpa": 67.492, "shear_modulus_gpa": 37.183, "electronic_dielectric_constant": 3.218, "hse06_gap_between_levels_at_gamma_ev": 3.908, "failures": [], "structure_from_the_learned_potential": {"cubic_cell_side_angstrom": 11.316, "positions_angstrom": {"Ba": [[8.183, 0.238, 10.335], [1.658, 6.331, 9.373], [1.844, 9.232, 5.687], [4.052, 9.574, 9.158], [9.07, 8.024, 2.168], [5.98, 4.518, 7.793], [1.565, 1.19, 4.88], [6.528, 3.012, 3.777], [7.317, 8.052, 7.604], [9.784, 5.094, 5.493], [2.46, 9.577, 1.859], [2.759, 3.811, 1.765]], "N": [[2.994, 5.351, 5.159], [5.815, 0.531, 2.528], [3.453, 1.291, 1.002], [3.19, 1.394, 9.49], [6.173, 5.239, 0.41], [10.249, 2.42, 9.584], [9.097, 2.477, 4.863], [6.223, 7.555, 1.068], [0.474, 5.772, 2.357], [2.007, 10.624, 10.841], [2.632, 7.434, 3.436], [8.545, 10.543, 3.557], [0.9, 5.035, 7.154], [7.385, 10.153, 1.096], [8.031, 10.227, 6.239], [5.987, 10.526, 4.966], [8.419, 1.541, 2.084], [7.512, 3.193, 10.109], [7.695, 8.068, 4.551], [0.534, 6.771, 5.097], [7.106, 5.722, 3.218], [10.75, 10.463, 5.495], [9.683, 9.187, 7.949], [9.477, 5.662, 0.736], [9.465, 0.765, 7.407], [2.854, 2.986, 6.955]], "O": [[10.744, 0.915, 3.362], [8.61, 3.241, 7.53], [5.346, 7.037, 9.61], [7.041, 1.411, 6.369], [7.285, 5.883, 6.006], [11.173, 9.632, 2.951], [4.509, 5.683, 2.629], [4.904, 3.462, 10.214], [5.077, 1.89, 8.102], [4.765, 9.639, 0.172], [2.42, 7.214, 7.139], [0.419, 0.261, 8.817], [5.126, 3.759, 5.702], [5.63, 0.958, 10.772], [7.843, 6.89, 10.191], [0.888, 8.942, 9.052], [5.985, 10.581, 7.865], [0.246, 4.129, 0.263], [1.357, 3.601, 9.306], [5.161, 6.996, 4.802], [3.039, 0.196, 6.97], [1.082, 1.793, 11.216], [10.264, 3.528, 2.583], [5.172, 9.318, 2.722], [9.415, 4.998, 9.278], [5.798, 2.785, 1.172], [3.416, 10.893, 3.912], [0.321, 2.336, 7.234], [10.534, 9.896, 10.469], [3.198, 2.908, 4.116], [10.382, 7.242, 9.908]], "Si": [[10.301, 10.653, 3.858], [3.562, 3.746, 5.451], [6.813, 6.649, 4.617], [9.568, 2.098, 3.197], [6.601, 11.127, 6.484], [4.983, 10.71, 3.608], [8.61, 1.94, 6.388], [8.867, 3.455, 9.198], [10.658, 4.804, 1.548], [2.474, 0.914, 11.002], [9.268, 6.109, 10.497], [3.854, 6.425, 4.017], [1.37, 3.545, 7.626], [6.299, 3.664, 11.165], [6.31, 6.739, 10.863], [10.756, 1.409, 8.248], [9.626, 10.412, 6.75], [1.155, 6.636, 3.565], [10.525, 8.722, 9.243], [7.558, 9.7, 4.692], [7.645, 0.061, 2.29], [6.057, 6.04, 1.967], [1.725, 6.105, 6.139], [5.918, 9.255, 1.221], [5.117, 1.238, 1.11], [0.33, 2.982, 10.447], [3.452, 1.511, 7.744], [0.714, 10.394, 9.902], [4.786, 1.908, 9.722]]}}, "structure_relaxed_by_dft": {"cubic_cell_side_angstrom": 11.294, "positions_angstrom": {"Ba": [[8.157, 0.25, 10.297], [1.691, 6.318, 9.361], [1.83, 9.227, 5.692], [4.023, 9.563, 9.119], [9.037, 8.008, 2.154], [5.958, 4.524, 7.789], [1.543, 1.199, 4.889], [6.519, 3.001, 3.777], [7.269, 8.024, 7.557], [9.776, 5.107, 5.469], [2.451, 9.581, 1.877], [2.746, 3.777, 1.776]], "N": [[2.983, 5.336, 5.138], [5.81, 0.527, 2.541], [3.448, 1.284, 1.012], [3.186, 1.385, 9.474], [6.19, 5.23, 0.394], [10.234, 2.424, 9.571], [9.096, 2.476, 4.845], [6.206, 7.539, 1.068], [0.414, 5.795, 2.366], [2.0, 10.602, 10.83], [2.636, 7.395, 3.388], [8.532, 10.52, 3.555], [0.889, 5.034, 7.12], [7.36, 10.13, 1.093], [8.017, 10.205, 6.234], [5.97, 10.49, 4.977], [8.405, 1.535, 2.066], [7.489, 3.155, 10.074], [7.68, 8.041, 4.548], [0.551, 6.809, 5.097], [7.118, 5.694, 3.207], [10.727, 10.447, 5.491], [9.647, 9.145, 7.932], [9.409, 5.641, 0.731], [9.443, 0.762, 7.401], [2.854, 2.991, 6.945]], "O": [[10.728, 0.899, 3.337], [8.6, 3.237, 7.505], [5.323, 7.025, 9.58], [7.032, 1.414, 6.338], [7.282, 5.846, 5.995], [11.168, 9.594, 2.956], [4.52, 5.63, 2.619], [4.882, 3.461, 10.207], [5.073, 1.899, 8.086], [4.737, 9.612, 0.162], [2.457, 7.203, 7.135], [0.421, 0.257, 8.796], [5.129, 3.747, 5.689], [5.622, 0.959, 10.768], [7.828, 6.914, 10.155], [0.887, 8.92, 9.028], [5.996, 10.578, 7.887], [0.246, 4.155, 0.26], [1.359, 3.605, 9.288], [5.162, 6.964, 4.778], [3.043, 0.194, 6.954], [1.089, 1.811, 11.216], [10.256, 3.517, 2.569], [5.156, 9.304, 2.721], [9.376, 4.998, 9.243], [5.79, 2.782, 1.185], [3.402, 10.883, 3.913], [0.321, 2.335, 7.215], [10.504, 9.872, 10.451], [3.191, 2.888, 4.11], [10.382, 7.217, 9.906]], "Si": [[10.285, 10.622, 3.854], [3.562, 3.738, 5.443], [6.81, 6.615, 4.604], [9.555, 2.09, 3.179], [6.589, 11.109, 6.484], [4.973, 10.689, 3.617], [8.605, 1.935, 6.37], [8.848, 3.444, 9.174], [10.607, 4.807, 1.54], [2.47, 0.913, 10.989], [9.24, 6.103, 10.468], [3.849, 6.393, 3.995], [1.367, 3.552, 7.607], [6.291, 3.65, 11.145], [6.296, 6.735, 10.836], [10.737, 1.412, 8.235], [9.611, 10.385, 6.749], [1.14, 6.649, 3.554], [10.501, 8.692, 9.225], [7.545, 9.671, 4.691], [7.63, 0.057, 2.281], [6.063, 6.016, 1.956], [1.734, 6.109, 6.129], [5.894, 9.235, 1.215], [5.11, 1.233, 1.125], [0.332, 2.992, 10.435], [3.446, 1.516, 7.732], [0.71, 10.374, 9.889], [4.778, 1.903, 9.709]]}}, "run_times": ["melt and quench on the learned potential PET-MAD-S 1.6 (with VASP's single points, to correct its pressure), 6 runs (98 to 101 atoms): 7,018 to 7,620 s each on 4 vCPUs (AMD EPYC).", "r²SCAN+rVV10 relaxation in VASP, 6 runs (98 to 101 atoms): 374 to 2,406 s each on 16 vCPUs (AMD EPYC).", "r²SCAN response to a field in VASP, 4 runs (98 to 101 atoms): 1,757 to 2,106 s each on 16 vCPUs (AMD EPYC).", "r²SCAN+rVV10 force constants in VASP, 4 runs (98 to 101 atoms): 460 to 756 s each on 16 vCPUs (AMD EPYC).", "r²SCAN+rVV10 elastic constants in VASP, 6 runs (98 to 101 atoms): 737 to 1,365 s each on 16 vCPUs (AMD EPYC, Intel Xeon).", "HSE06 levels in VASP, 4 runs (98 to 101 atoms): 148 to 225 s each on 16 vCPUs (AMD EPYC, Intel Xeon).", "r²SCAN optical spectrum in VASP, 4 runs (98 to 101 atoms): 437 to 1,019 s each on 16 vCPUs (AMD EPYC, Intel Xeon)."]}